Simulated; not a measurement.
{"formula": "C12H10CoN2O6", "space_group": "C2/c", "property": "effective masses", "method": {"name": "r²SCAN+rVV10 without spin–orbit coupling or phonons, as the bare bands' conductivity masses, averaged over each edge's carriers at 300 K", "program": "The DFT code and BoltzTraP2 26.3.1"}, "notes": ["A carrier's mass is the harmonic mean over directions.", "The distance to the next band is the least at one k-point, among the states within 0.1 eV of the edge.", "The masses are averaged over magnetic domains.", "The moments are held in their order, which a real crystal may have lost at 300 K. Another order, even of nearly the same energy, can halve or double a heavy mass.", "Values are capped at 50 mₑ. A heavier mass is only rough, and the interpolation's noise can make it far too light.", "The remaining notes are on the crystal's structure and ground state.", "Without a U, the gap in r²SCAN+rVV10 of a compound with moments on an open d shell can be several times too narrow.", "r²SCAN+rVV10 can choose the wrong magnetic order, or give one to a crystal that really has none."], "caution": "Some of these results are doubtful; see the notes after them.", "structure": {"cell": {"a": 11.088, "b": 7.823, "c": 12.848, "beta": 99.31}, "sites": [["N", "8f", 0.0654, 0.0896, 0.3428], ["H", "8f", 0.1262, 0.2962, 0.0268], ["H", "8f", 0.1509, 0.2392, 0.4635], ["H", "8f", 0.1872, 0.4354, 0.2022], ["H", "8f", 0.2133, 0.0112, 0.084], ["H", "8f", 0.2492, 0.2654, 0.2602], ["Co", "4e", 0, 0.2943, 0.25], ["C", "8f", 0.0229, 0.3748, 0.6476], ["C", "8f", 0.0285, 0.0667, 0.8061], ["C", "8f", 0.0437, 0.2084, 0.874], ["C", "8f", 0.1127, 0.1879, 0.9738], ["C", "8f", 0.1277, 0.1087, 0.4399], ["C", "8f", 0.1585, 0.0288, 0.0069], ["O", "8f", 0.0391, 0.4891, 0.3631], ["O", "8f", 0.1374, 0.3654, 0.6712], ["O", "8f", 0.1776, 0.3117, 0.2142]], "relaxed_in": "r²SCAN+rVV10", "starting_structure": "a measured one from the Crystallography Open Database"}, "values": {"electron_mass_mₑ": 6.9, "electron_masses_by_direction_mₑ": {"at 2° from [101]": 3.3, "along b": 7.8, "at 10° from [10−1]": "over 50"}, "electron_density_of_states_mass_mₑ": 8.4, "effective_density_of_conduction_states_at_300_K_per_cm3": 6.1e+20, "distance_to_the_next_conduction_band_of_its_spin_eV": 0.0, "hole_mass_mₑ": "over 50", "hole_masses_by_direction_mₑ": {"at 19° from [101]": "over 50", "along b": "over 50", "at 11° from [10−1]": "over 50"}, "hole_density_of_states_mass_mₑ": 15, "effective_density_of_valence_states_at_300_K_per_cm3": 1.4e+21, "distance_to_the_next_valence_band_of_its_spin_eV": 0.0}, "ground_state": {"method": "r²SCAN+rVV10", "program": "dft", "energy_above_hull_meV_per_atom": 179, "magnetic_order": "antiferromagnetic"}, "notes_on_the_results": {"notes": ["Electrons: 3.33 mₑ at 2° from [101], 7.84 along b and 120 at 10° from [10−1], with a harmonic mean of 6.87. Their density-of-states mass, with all bands and valleys, is 8.41 mₑ. At the edge's own wavevector, the next band of its spin lies 0.14 eV higher. Among the states within 0.1 eV of the edge, that vertical distance falls to zero.", "Holes: 73 mₑ at 19° from [101], 110 along b and 160 at 11° from [10−1], with a harmonic mean of 100. Their density-of-states mass, with all bands and valleys, is 14.9 mₑ. At the edge's own wavevector, the next band of its spin lies 0.03 eV lower. Among the states within 0.1 eV of the edge, that vertical distance falls to zero.", "The gap of these bands, 1.68 eV, is well under HSE06's, 3.31, but HSE06 can overstate the gaps of such compounds, so either may be the nearer.", "The magnetic cell is twice as large as the crystal's primitive cell. That folds the bands, so the next band can be the same one, brought from another wavevector."], "on_the_method": {"known_error": "We have no test on magnets or on bands as narrow as its electrons' and holes', whose masses depend strongly on the functional, and whose real carriers often hop as small polarons."}}, "run_times": {"this_property": ["r²SCAN+rVV10 single point with band energies, 7 runs (124 atoms, 50 k-points, spin-polarised): from 2.3 min (bands at 28 k-points) to 7.3 min (bands at 223 k-points) on 16 vCPUs (AMD EPYC), summing to 43 min.", "BoltzTraP2, band interpolation and Boltzmann transport (124 atoms, 24 bands, 451 irreducible k-points): 8 s on 4 vCPUs (AMD EPYC).", "Together these used 11 vCPU-hours."]}}